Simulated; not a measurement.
{"formula": "Mg3VO4", "space_group": "Pm-3m", "property": "Bader charges", "method": {"name": "r²SCAN+U (U = 1 eV on V), with Bader's analysis of the density", "program": "our DFT code", "known_error": "In our tests on over 100 crystals, our DFT code's and VASP's mean charges of an element differed by 0.01 e in the median, and by about 0.3 e at most, in perchlorates, where our DFT code's match a calculation with all the electrons."}, "notes": ["Sites are numbered by element in the order of the structure's list, and are given only where an element's atoms differ by 0.05 e or more.", "A Bader charge is not an oxidation state: in a salt it's usually smaller, and in an alloy it also counts how the atoms share the space.", "Our own script averages the atoms' charges, and gives any maximum of the density on a bond between two like atoms of a non-metal or metalloid to those atoms.", "The remaining notes are on the crystal's structure and ground state.", "In our tests on oxides, the gap in r²SCAN with a U missed measured ones by 0.5 eV on average, and was about as often too wide as too narrow.", "r²SCAN+U can choose the wrong magnetic order, or give one to a crystal that really has none."], "caution": "The crystal's structure or ground state is in some doubt; see the notes after the results.", "values": {"mean_charges_e": {"Mg": 1.75, "V": 1.46, "O": -1.67}, "charges_of_unlike_sites_e": {"O1": -1.74, "O2": -1.65}, "mean_basin_volumes_Å3": {"Mg": 4.5, "V": 9.2, "O": 13.4}}, "structure": {"cell": {"a": 4.243}, "sites": [["Mg", "3c", 0, 0.5, 0.5], ["V", "1a", 0, 0, 0], ["O", "1b", 0.5, 0.5, 0.5], ["O", "3d", 0.5, 0, 0]], "relaxed_in": "r²SCAN+U (U = 1 eV on V)", "starting_structure": "a calculated one from the Alexandria database"}, "ground_state": {"method": "r²SCAN+U", "program": "our DFT code", "energy_above_hull_meV_per_atom": 18, "magnetic_order": "antiferromagnetic"}, "notes_on_the_results": {"notes": ["The remaining notes are on the crystal's structure and ground state.", "Another structure of this formula, one from OQMD in space group P2/c, lies 14 meV per atom below the crystal.", "The lowest calculated mixture of competing phases rests on the fitted energy of V, with which that metal's compounds are usually off by 0.1 eV for each of its atoms, and seldom by over 0.3. Alloys and other metal-rich compounds of V are left out in r²SCAN+U, and one of them might lower the mixture."]}, "run_times": {"this_property": ["Our DFT code, r²SCAN+U single point with Bader charges (16 atoms, 6×6×6 k-mesh, spin-polarised): 21 s on 4 vCPUs (AMD EPYC)."]}}